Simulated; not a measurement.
{"formula": "TaCoNiZn", "space_group": "F-43m", "property": "Bader charges", "method": {"name": "r²SCAN, with Bader's analysis of the density", "program": "our DFT code", "known_error": "In our tests on over 100 crystals, our DFT code's and VASP's mean charges of an element differed by 0.01 e in the median, and by about 0.3 e at most, in perchlorates, where our DFT code's match a calculation with all the electrons."}, "notes": ["A Bader charge is not an oxidation state: in a salt it's usually smaller, and in an alloy it also counts how the atoms share the space.", "Our own script averages the atoms' charges, and gives any maximum of the density on a bond between two like atoms of a non-metal or metalloid to those atoms.", "Electrons between the atoms, as in an electride, count as an atom's unless the density has a maximum there.", "The values leave out spin–orbit coupling.", "The remaining notes are on the crystal's structure and ground state.", "r²SCAN puts the magnetic metals Cr, Fe and Co too low in energy beside many of their compounds, so one that has been made can seem unstable, most of all where that element is among its competing phases.", "r²SCAN can give a metal moments that are too large, or that the real one lacks, and can choose the wrong order."], "values": {"mean_charges_e": {"Ta": 1.16, "Co": -0.5, "Ni": -0.7, "Zn": 0.04}, "mean_basin_volumes_Å3": {"Ta": 13.7, "Co": 13.0, "Ni": 13.3, "Zn": 11.8}}, "structure": {"cell": {"a": 5.916}, "sites": [["Ta", "4a", 0, 0, 0], ["Co", "4c", 0.25, 0.25, 0.25], ["Ni", "4d", 0.75, 0.75, 0.75], ["Zn", "4b", 0.5, 0.5, 0.5]], "relaxed_in": "r²SCAN", "starting_structure": "a calculated one from the Open Quantum Materials Database"}, "ground_state": {"method": "r²SCAN", "program": "our DFT code", "energy_above_hull_meV_per_atom": 11, "magnetic_order": "ferromagnetic"}, "run_times": {"this_property": ["Our DFT code, r²SCAN single point with Bader charges (4 atoms, 16×16×16 k-mesh, spin-polarised): 58 s on 4 vCPUs (AMD EPYC)."]}}